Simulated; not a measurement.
{"material": "amorphous Sn₆₁Ga₁₈In₁₂Zn₉ oxide", "nominal_atomic_percent": {"Ga": 6.52, "In": 4.35, "O": 63.77, "Sn": 22.1, "Zn": 3.26}, "how_its_cells_were_made": "The learned potential PET-MAD-S 1.6 cooled 6 melts of about 99 atoms (starting temperature 3400 to 3600 K) at 74 to 79 K/ps, with its pressure corrected to DFT's, to 45% of their starting temperature, and then to 300 K in a few ps. VASP, in r²SCAN+rVV10 without spin, then relaxed each glass's atoms and volume at 0 K. Springs kept the hot anions from pairing. So fast a quench leaves more disorder than a real glass has, and the composition may really crystallise or unmix.", "cell": "Number 2 of 6. One cell's values scatter about the glass's.", "atoms_in_the_cell": {"Ga": 7, "In": 5, "O": 65, "Sn": 22, "Zn": 3}, "structure": {"method": "A learned potential's quench, last relaxed in r²SCAN+rVV10 by our DFT code.", "cubic_cell_side_angstrom": 10.922, "positions_angstrom": {"Ga": [[4.71, 0.85, 7.69], [0.84, 9.55, 6.26], [2.97, 4.09, 0.48], [3.72, 8.67, 7.67], [4.13, 9.58, 5.13], [5.97, 3.93, 0.8], [1.01, 1.61, 0.92]], "In": [[10.16, 3.87, 9.3], [6.91, 5.96, 9.35], [10.57, 4.11, 2.14], [5.07, 9.01, 10.33], [2.41, 2.57, 4.15]], "O": [[0.7, 2.32, 9.02], [8.63, 5.9, 3.15], [7.04, 2.42, 0.39], [4.34, 2.87, 0.88], [4.81, 8.17, 6.2], [8.8, 3.99, 5.43], [2.57, 7.14, 7.83], [10.65, 5.97, 5.47], [10.87, 8.12, 7.02], [5.33, 5.36, 7.34], [3.67, 5.47, 1.45], [3.11, 9.15, 9.41], [0.2, 0.18, 10.53], [6.15, 5.45, 4.93], [0.4, 3.26, 3.95], [4.8, 0.28, 5.94], [5.34, 9.9, 8.35], [10.75, 4.23, 7.28], [10.58, 6.2, 8.74], [5.71, 4.11, 9.79], [3.8, 8.25, 0.99], [7.61, 10.8, 5.67], [1.87, 1.04, 2.66], [1.57, 6.4, 0.01], [5.96, 4.25, 2.64], [10.66, 8.6, 10.01], [3.68, 4.25, 4.49], [5.06, 7.06, 9.31], [1.58, 3.36, 1.36], [3.25, 9.85, 3.49], [5.98, 7.16, 2.95], [9.59, 1.55, 6.74], [0.84, 8.43, 4.44], [6.57, 8.55, 0.88], [6.99, 5.54, 0.55], [8.84, 8.46, 4.16], [0.53, 6.11, 2.55], [8.99, 2.04, 9.52], [6.45, 1.35, 8.12], [2.68, 9.61, 6.39], [8.48, 10.71, 0.47], [2.56, 0.84, 0.21], [7.96, 6.98, 7.25], [9.51, 7.74, 1.44], [3.31, 7.13, 3.48], [2.44, 4.76, 7.13], [1.11, 8.95, 1.58], [5.09, 10.61, 1.1], [6.44, 2.76, 5.06], [7.77, 0.68, 3.23], [8.64, 3.2, 2.64], [9.97, 4.84, 0.21], [0.71, 10.56, 7.93], [4.42, 1.61, 3.54], [2.88, 4.18, 9.56], [4.24, 2.72, 7.17], [8.13, 4.38, 8.54], [8.46, 7.24, 9.94], [0.07, 10.79, 5.04], [3.1, 1.05, 8.53], [8.82, 10.03, 8.28], [5.74, 9.78, 3.99], [10.26, 2.21, 1.09], [1.59, 2.23, 6.07], [10.25, 10.58, 2.6]], "Sn": [[9.07, 10.4, 4.35], [9.38, 8.1, 8.37], [2.27, 7.13, 1.72], [3.89, 1.09, 1.7], [4.62, 5.65, 3.26], [10.08, 0.75, 8.49], [8.46, 1.49, 1.48], [7.57, 4.24, 3.91], [6.14, 0.82, 4.52], [0.89, 6.16, 7.09], [10.12, 9.64, 0.76], [2.29, 2.85, 7.88], [10.3, 7.11, 3.87], [10.54, 2.93, 5.75], [1.93, 10.68, 9.54], [10.53, 6.7, 10.77], [5.06, 8.92, 2.35], [3.76, 5.68, 8.56], [1.24, 10.05, 3.3], [7.59, 7.02, 1.69], [7.13, 2.75, 9.28], [5.07, 3.96, 5.92]], "Zn": [[8.91, 5.31, 6.79], [6.27, 6.99, 6.25], [7.1, 10.44, 7.52]]}}, "density": {"method": "The volume that VASP's r²SCAN+rVV10 gave after the learned potential's quench.", "known_error": "It was 4% from the measured density (root mean square) in 45 oxide glasses and dense films.", "g_per_cm3": 6.26}, "thermal_conductivity": {"method": "Calculated by the harmonic theory of Allen and Feldman, in r²SCAN+rVV10 without spin, by our plane-wave PAW DFT code. That relaxed the cell's atoms again at its volume, to 0.003 eV/Å, and found its force constants by perturbation theory, at 500 eV and Γ. They were interpolated to 4×4×4 wavevectors, with the long-ranged forces of the Born charges. A mode's diffusivity sums its couplings to the others by the heat flux, and we gave that sum's delta function a Gaussian's standard deviation of 1 meV, which is four spacings of the lower half of the modes. The modes have Bose–Einstein statistics, and the structure is frozen at every temperature. Anharmonicity, the long free paths of sound waves, any electrons' heat and a film's interfaces are left out.", "known_error": "It usually reads low, and it failed its check on films. For about 55 bulk oxide glasses at room temperature, it gave a median 0.8 of the measured value, and 0.65 to 1.1 for eight in ten. About a quarter of those were measured as diffusivities, which we multiplied by our own heat capacities. For 19 oxide and nitride films the median was 0.8 too, but that range was 0.5 to 1.6, and it predicted the changes between one laboratory's films no better than assuming none. In–Zn and In–Ga–Zn oxides read 0.45 to 0.75, and no oxide of Hf or Zr could be checked. Other temperatures are nearly unchecked, and the cold values can be much lower still, as Si₃N₄'s was at 100 K.", "at_300_k_w_per_m_k": 0.796, "along_x_y_and_z_at_300_k_w_per_m_k": [0.809, 0.806, 0.772], "by_temperature_w_per_m_k": {"100 K": 0.437, "150 K": 0.58, "200 K": 0.678, "250 K": 0.747, "300 K": 0.796, "400 K": 0.856, "500 K": 0.889, "600 K": 0.909}}, "dielectric_response": {"method": "Perturbation theory in r²SCAN+rVV10 by our DFT code, on a shifted 2×2×2 mesh, with the ions' part from the harmonic modes at Γ. One soft mode can dominate that part in a cell.", "known_error": "These weren't themselves checked against measurements. In 356 oxide cells both constants were a median 2% above those of a method in VASP, whose static constant erred by about 25% against measured oxides. That one was 1.6 to 1.8 times too high for five of nine films with much La or Zr, and only 0.4 to 0.6 of the four highest measured constants, those of Nb₂O₅, SrTa₂O₆, LaLuO₃ and a bismuth borate.", "electronic_dielectric_constant": 4.16, "static_dielectric_constant": 13.4, "mean_born_charges_e": {"Ga": 3.12, "In": 3.37, "O": -2.05, "Sn": 3.99, "Zn": 2.25}}, "run_times": ["r²SCAN+rVV10 relaxation, perturbation theory with a field and Allen–Feldman sums in our DFT code (102 atoms): 590 s on 16 vCPUs (AMD EPYC)."]}